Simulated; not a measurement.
{"formula": "CsLiTlSb", "space_group": "R3m", "property": "Bader charges", "method": {"name": "r²SCAN+rVV10, with Bader's analysis of the density", "program": "our DFT code", "known_error": "In our tests on over 100 crystals, our DFT code's and VASP's mean charges of an element differed by 0.01 e in the median, and by about 0.3 e at most, in perchlorates, where our DFT code's match a calculation with all the electrons."}, "notes": ["A Bader charge is not an oxidation state: in a salt it's usually smaller, and in an alloy it also counts how the atoms share the space.", "Our own script averages the atoms' charges, and gives any maximum of the density on a bond between two like atoms of a non-metal or metalloid to those atoms.", "The values leave out spin–orbit coupling.", "The remaining notes are on the crystal's structure and ground state.", "Without spin–orbit coupling, a narrow gap in r²SCAN+rVV10 of a compound of Sb, Te, Hg or Tl can be too wide as well as too narrow.", "With spin–orbit coupling a gap in r²SCAN+rVV10 is usually too narrow, so it needn't be nearer the real one than the gap without."], "values": {"mean_charges_e": {"Cs": 0.69, "Li": 0.86, "Tl": -0.12, "Sb": -1.43}, "mean_basin_volumes_Å3": {"Cs": 42.9, "Li": 4.3, "Tl": 39.8, "Sb": 53.4}}, "structure": {"cell": {"a": 4.787, "c": 21.315}, "sites": [["Cs", "3a", 0, 0, 0], ["Li", "3a", 0, 0, 0.1969], ["Tl", "3a", 0, 0, 0.79], ["Sb", "3a", 0, 0, 0.5346]], "relaxed_in": "r²SCAN+rVV10", "starting_structure": "a calculated one from the Alexandria database"}, "ground_state": {"method": "r²SCAN+rVV10", "program": "our DFT code", "energy_above_hull_meV_per_atom": 15, "magnetic_order": "none"}, "run_times": {"this_property": ["Our DFT code, r²SCAN+rVV10 single point with Bader charges (4 atoms, 256 k-points): 15 s on 4 vCPUs (Intel Xeon)."]}}